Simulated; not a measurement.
{"material": "α-In₂Se₃ (fourfold side up) on α-In₂Se₃ (fourfold side down), parallel", "series": ["One layer on α-In₂Se₃ (fourfold side down), parallel, on a common lattice: the upper layer changes", "α-In₂Se₃ (fourfold side up) on one layer, parallel, on a common lattice: the lower layer changes", "Bilayers of one compound, of α-In₂Se₃'s type, with a centre of inversion: the compound changes"], "method": "Plane-wave PAW DFT in VASP, with static nuclei and a dipole correction, for a free-standing stack. It's relaxed in r²SCAN+rVV10 at 380 eV and 9×9 k-points, and again in each of rev-vdW-DF2, optB86b-vdW and LDA, on that method's own lattice. The lattice is the lone layer's. HSE06-D3(BJ) gives single points on the r²SCAN+rVV10 structures, at 350 eV and 6×6 k-points. Levels are generalised Kohn–Sham ones, on the mesh and the lines of symmetry, or for HSE06 on its mesh and at the main method's edges and valleys. Spin–orbit coupling is left out unless it's named, and starts with spin were tried in r²SCAN+rVV10. Each layer's type of structure is assumed, and it may never have been made in that form. The whole upper layer is shifted along the cell's long diagonal, and at each shift only its mean place in the plane is held. Each stacking keeps its symmetry, which in the hollows is threefold. Barriers and stresses are read from a Fourier series through those energies and slopes. Real bilayers switch by moving their walls, so the barrier gives no coercive field. The FFT grids are set by hand, so that compared runs share them, and VASP warns wherever one is under its accurate size.", "definitions": "In the eclipsed stacking the facing anions lie over each other, and the hollow ones are a third and two thirds of the cell's long diagonal from it. A stacking's letters are its planes' sites from the bottom, with capitals for the anions and a space between layers. Two layers are parallel if the sites run the same way from the first plane of each to its second. The binding energy is against the layers alone on the same lattice, per area of one interface, and a spacing is between the facing planes of atoms.", "known_errors": ["Against measurements, r²SCAN+rVV10's mean absolute error, as a share of their mean, is 16% for the steps of BN's and four dichalcogenides' parallel stacks of 2 to 6 layers (chiefly Wang et al., arXiv:2108.07659, and Cao et al., arXiv:2407.20303; 14 values, mostly too low; 18% in changes between like cases, with 13 of 16 the right way; mark met); 2.8% for a BN bilayer's steps up to 1.7 GPa (arXiv:2609.30491; 5 values, mostly too high; 13% in changes between like cases, with 10 of 10 the right way; mark met); 6% for the splittings at K between the layers of WSe₂ (2 values; 36% in changes between like cases, with 1 of 1 the right way; mark met); 7% for bilayers' shear modes (10 values, mostly too low; 29% in changes between like cases, with 4 of 4 the right way; mark met); 6% for their breathing modes (7 values, mostly too low; 48% in changes between like cases, with 5 of 5 the right way; mark met); 51% for a shear wall's width in WS₂ (Weston et al., arXiv:1911.12664, who don't define it; 1 value, too high; mark missed); 0.3% for hexagonal layers' lattice constants, against their bulk crystals' (11 values, mostly too high; 2.2% in changes between like cases, with 53 of 53 the right way; mark met); 1.6% for the distances between layers' middles, against their bulk crystals' (13 values, mostly too high; 3.4% in changes between like cases, with 67 of 67 the right way; mark met). The marks are our own, and were set beforehand.", "Barriers and binding energies weren't checked against measurements. In an early sample of these bilayers, the bridge's energy differs from the RPA's by 6% (40 cases, and 30% at worst) in r²SCAN+rVV10, and by 77% (40 cases, mostly above, and 124% at worst) in HSE06-D3(BJ). Neither the RPA nor HSE06-D3(BJ) has its own spacings, on which that energy depends steeply.", "The LDA has no long-range dispersion. Its binding energies in an early sample of bilayers differ from r²SCAN+rVV10's by 34% (144 cases, mostly below, and 50% at worst).", "In an early sample, Quantum ESPRESSO differs from VASP by 7% (47 cases, mostly below, and at worst −9.9 against +1.9 mV) in the step, and 11% (56 cases, mostly below, and 18% at worst) in the bridge's energy. Each such percentage is the sum of the differences' sizes over the sum of the values'. A later case can differ by more than the sample's worst.", "A Janus layer's own step differs between the codes through Quantum ESPRESSO's potentials, which were made for PBE. In one MoSSe layer its step is 11% under VASP's with PseudoDojo's and 5% over with SG15's, while harder potentials move VASP's by under 2%.", "Band edges and gaps weren't checked against measurements. These methods' gaps, HSE06's included, are usually under a free layer's quasiparticle gap.", "Sliding needn't be the easiest way out of a hollow, since a layer of this type can also change into its β form. "], "layers_from_the_bottom": [{"layer": "α-In₂Se₃ (fourfold side down)", "structure": "of α-In₂Se₃'s type", "r²SCAN+rVV10": {"own_lattice_constant_A": 4.028, "strain_percent": 0.0, "size_of_its_own_step_V": 1.364}}, {"layer": "α-In₂Se₃ (fourfold side up)", "structure": "of α-In₂Se₃'s type", "r²SCAN+rVV10": {"own_lattice_constant_A": 4.028, "strain_percent": 0.0, "size_of_its_own_step_V": 1.364}}], "symmetry": "The pair has a centre of inversion at every shift, so no stacking has a dipole, and it isn't a sliding ferroelectric.", "lattice_constant_A": {"r²SCAN+rVV10": 4.028, "rev-vdW-DF2": 4.057, "optB86b-vdW": 4.047, "LDA": 3.982}, "binding_energy_in_the_lower_hollow_meV_per_A2": {"r²SCAN+rVV10": 16.29, "LDA": 12.34}, "stackings": {"first hollow": {"sites": "AbBcA BcAaB", "spacing_A": {"r²SCAN+rVV10": 3.035, "rev-vdW-DF2": 2.825, "optB86b-vdW": 2.84, "LDA": 2.677}, "upward_force_left_on_the_upper_layer_eV_per_A_per_cell": {"HSE06-D3(BJ)": -0.111}, "shear_mode_of_rigid_layers_per_cm": {"r²SCAN+rVV10": 13.0, "optB86b-vdW": 14.8, "LDA": 16.5}, "breathing_mode_of_rigid_layers_per_cm": {"r²SCAN+rVV10": 20.4, "rev-vdW-DF2": 21.3, "optB86b-vdW": 21.2, "LDA": 22.7}, "gap_eV": {"r²SCAN+rVV10": 1.022, "rev-vdW-DF2": 0.448, "rev-vdW-DF2 with spin–orbit coupling": 0.442, "optB86b-vdW": 0.506, "LDA": 0.415, "HSE06": 1.371}, "valence_and_conduction_edges_against_the_vacuum_above_eV": {"r²SCAN+rVV10": [-5.3, -4.278], "rev-vdW-DF2": [-5.223, -4.775], "rev-vdW-DF2 with spin–orbit coupling": [-5.208, -4.766], "optB86b-vdW": [-5.191, -4.685], "LDA": [-5.062, -4.648], "HSE06": [-5.507, -4.135]}, "their_places": {"r²SCAN+rVV10": ["0.30 of the way from Γ to M, with 50% and 50% on the layers from the bottom", "Γ, with 50% and 50% on the layers from the bottom"], "rev-vdW-DF2 with spin–orbit coupling": ["0.38 of the way from Γ to K, with 50% and 50% on the layers from the bottom", "Γ, with 50% and 50% on the layers from the bottom"], "HSE06": ["0.33 of the way from Γ to M, with 50% and 50% on the layers from the bottom", "Γ, with 50% and 50% on the layers from the bottom"]}}, "second hollow": {"sites": "AbBcA CaBbC", "energy_over_the_first_hollow_meV_per_cell": {"r²SCAN+rVV10": 5.73, "LDA": 22.66, "HSE06-D3(BJ)": 16.91}, "spacing_A": {"r²SCAN+rVV10": 3.113, "rev-vdW-DF2": 3.005, "optB86b-vdW": 3.007, "LDA": 2.883}, "upward_force_left_on_the_upper_layer_eV_per_A_per_cell": {"HSE06-D3(BJ)": -0.103}, "shear_mode_of_rigid_layers_per_cm": {"r²SCAN+rVV10": 11.6, "optB86b-vdW": 11.4, "LDA": 11.8}, "breathing_mode_of_rigid_layers_per_cm": {"r²SCAN+rVV10": 22.1, "rev-vdW-DF2": 22.5, "optB86b-vdW": 22.5, "LDA": 23.9}, "gap_eV": {"r²SCAN+rVV10": 1.021, "rev-vdW-DF2": 0.497, "rev-vdW-DF2 with spin–orbit coupling": 0.465, "optB86b-vdW": 0.537, "LDA": 0.509, "HSE06": 1.37}, "valence_and_conduction_edges_against_the_vacuum_above_eV": {"r²SCAN+rVV10": [-5.297, -4.276], "rev-vdW-DF2": [-5.264, -4.767], "rev-vdW-DF2 with spin–orbit coupling": [-5.223, -4.758], "optB86b-vdW": [-5.215, -4.678], "LDA": [-5.15, -4.641], "HSE06": [-5.504, -4.135]}, "their_places": {"r²SCAN+rVV10": ["0.30 of the way from Γ to M, with 50% and 50% on the layers from the bottom", "Γ, with 50% and 50% on the layers from the bottom"], "rev-vdW-DF2 with spin–orbit coupling": ["Γ, with 50% and 50% on the layers from the bottom", "Γ, with 50% and 50% on the layers from the bottom"], "HSE06": ["0.30 of the way from Γ to M, with 50% and 50% on the layers from the bottom", "Γ, with 50% and 50% on the layers from the bottom"]}}, "bridge": {"sites": "midway between the hollows", "energy_over_the_first_hollow_meV_per_cell": {"r²SCAN+rVV10": 24.39, "LDA": 36.4, "HSE06-D3(BJ)": 41.25}, "spacing_A": {"r²SCAN+rVV10": 3.214, "LDA": 2.938}, "upward_force_left_on_the_upper_layer_eV_per_A_per_cell": {"HSE06-D3(BJ)": -0.106}}, "eclipsed": {"sites": "AbBcA AbCcA", "energy_over_the_first_hollow_meV_per_cell": {"r²SCAN+rVV10": 101.42, "LDA": 112.29, "HSE06-D3(BJ)": 167.95}, "spacing_A": {"r²SCAN+rVV10": 3.886, "rev-vdW-DF2": 3.776, "optB86b-vdW": 3.772, "LDA": 3.716}, "upward_force_left_on_the_upper_layer_eV_per_A_per_cell": {"HSE06-D3(BJ)": -0.086}}}, "sliding_between_the_hollows": {"methods_agree_on_the_lower_hollow": "yes", "barrier_from_the_lower_hollow_meV_per_cell": {"r²SCAN+rVV10": 24.57, "LDA": 38.19}, "barrier_from_the_lower_hollow_meV_per_A2": {"r²SCAN+rVV10": 1.749, "LDA": 2.782}, "barrier_from_the_higher_hollow_meV_per_cell": {"r²SCAN+rVV10": 18.84, "LDA": 15.53}, "largest_shear_stress_out_of_the_lower_hollow_MPa": {"r²SCAN+rVV10": 354.0, "LDA": 518.0}}, "r²SCAN+rVV10_along_the_long_diagonal": {"shift_from_the_eclipsed_stacking_A": [0.0, 1.163, 2.325, 2.907, 3.488, 4.069, 4.651, 5.813], "energy_meV_per_cell": [101.42, 59.12, 0.0, 11.54, 24.39, 16.33, 5.73, 61.0], "spacing_A": [3.886, 3.385, 3.035, 3.097, 3.214, 3.176, 3.113, 3.423]}, "second_code": {"method": "rev-vdW-DF2 in Quantum ESPRESSO, with PseudoDojo's norm-conserving potentials at 90 Ry, on VASP's structures", "bridge's_energy_over_the_first_hollow_meV_per_cell": {"Quantum ESPRESSO": 28.93}, "first_hollow's_step_mV": {"VASP": 0.0, "Quantum ESPRESSO": 0.3}}, "r²SCAN+rVV10_structure_in_the_first_hollow": {"cell_A": [[3.4881, -2.0138, 0.0], [3.4881, 2.0138, 0.0], [0.0, 0.0, 31.0]], "fractional_positions": {"Se": "0.0000 0.0000 0.2332; 0.3333 0.3333 0.3543; 0.0000 0.0000 0.4510; 0.3333 0.3333 0.5490; 0.0000 0.0000 0.6457; 0.3333 0.3333 0.7668", "In": "0.3333 0.3333 0.2733; 0.6667 0.6667 0.4086; 0.6667 0.6667 0.5914; 0.0000 0.0000 0.7267"}}, "run_times": ["rev-vdW-DF2 single point in Quantum ESPRESSO, 3 runs (10 atoms): 599 to 670 s each on 16 vCPUs (AMD EPYC)."]}